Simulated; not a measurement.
{"property": "capture of carriers at a defect's level", "host": "β-Si₃N₄", "formula": "Si3N4", "space_group": "P6_3/m", "defect": "Si on a site of N next to a vacancy of N", "symbol": "Si_N–v_N", "level": "(+1/0)", "lies_on": "site 1 of N's 2 kinds (3 Si at a mean 1.73 Å in the crystal) and site 2 of N's 2 kinds (3 Si at a mean 1.74 Å in the crystal)", "method": "Every value is calculated by DFT, and not measured, in our plane-wave PAW DFT code. Each is under its method's name: the screened hybrid HSE06; DD-r²SCAN, which is r²SCAN with a share of 1/ε∞ = 0.248 of unscreened exact exchange; the middle-range hybrid HISS; or plain r²SCAN, whose gap is too narrow. The cell has 168 sites, on r²SCAN's lattice, with one mean-value k-point and smooth cutoffs centred on 480 eV (HSE06 and HISS) and 510 eV (DD-r²SCAN and r²SCAN). Each charge's start came from a search of many sites, shapes and spins in r²SCAN and HSE06, on an earlier build. HSE06 relaxed those starts. To find two states that a downhill path joins, one charge's structure is then given the other charge and relaxed. Each method relaxed both states at those spins, and followed each along the line through the minima, with closed shells kept unpolarised. Lower electronic states were searched for at both minima's structures, and not at the other points. The points take a looser SCF tolerance than the default, which moved a test's energy by under 0.2 meV. Where the carrier leaves its orbital on the defect, the difference of the two curves is extended as a straight line. Levels have Kumagai and Oba's correction (Phys. Rev. B 89, 195205), and count from that method's own band edges. The ions beyond the cell are added, as a second vibration that a point charge displaces, to the relaxation energies, Huang–Rhys factors, light, barriers and cross-sections. Cross-sections follow Alkauskas, Yan and Van de Walle (Phys. Rev. B 90, 075202), on each method's anharmonic curves. All take HSE06's electron–phonon coupling with the bands within 26 meV of the edge, uncorrected for the cell's charge, and a point charge's Sommerfeld factor at HSE06's harmonic mean mass. That analysis is by our own code. There is no spin–orbit coupling, dispersion term, vibrational entropy or narrowing of the gap by vibrations.", "lab_check": {"result": "This kind missed most of the marks that were set before it was compared with measurements. Only its levels passed. The figures are HSE06's, mostly for Si, Ge and GaN, and no gate oxide or silicon nitride was checked.", "levels": "Passed in HSE06 and DD-r²SCAN, and missed in the other two. 55 of 57 were found, and missed by 0.13 eV on average (10% of the gap), and by up to 0.67. DD-r²SCAN's missed by 0.13, HISS's by 0.18 and r²SCAN's by 0.28. Differences within a host missed by 0.14 eV, which is 90% of their mean size, though those over 0.2 eV had the right sign in 93% of pairs. The only three in oxides (Ga₂O₃ and ZnO) were all about 0.4 eV too shallow (34 to 71% of their depth). HSE06's gaps of GaN and AlN are 8% too narrow, and the other hybrids' 5 to 16% too wide. Oxides' gaps may be further off.", "relaxation_energies": "Missed. 20 were too large by 0.17 eV on average (53% of the measured mean), as an offset and not a factor, and the other hybrids' were larger still. In GaN about 0.07 eV of that comes from how the measured ones are defined. Changes within a host were good to 28%, and those over 0.1 eV had the right sign in 96% of pairs. Ten phonon energies were 37% too low, largely as they leave out the ions beyond the cell.", "light": "Missed. All 16 energies were too low, by 0.45 eV on average (17%; DD-r²SCAN's missed by 12% and HISS's by 11%) and by up to 1.3 in ZnO, though changes over 0.2 eV within a host all had the right sign. Ten widths in GaN were within 11% on average, but their order was unreliable.", "cross_sections": "Missed badly. 30 of 44 got a value. The 16 that release under three times their relaxation energy were off by a median factor of 10, and by up to 10⁵. The other 14 were off by a median factor of about 6,000, and by up to 10¹⁰ or more, nearly all too low, as were all 7 at attractive centres.", "barriers": "Missed. The cross-sections' own had a value for only 11, which missed by 0.02 eV on average, or as much as their size. Of the 16 classical barriers on the curves, 8 were under 0.1 eV, and the rest were 0.12 to 2.3 eV. So a high barrier or a small cross-section here doesn't show that the real capture is slow."}, "known_error": "A random sample, of 69 levels of 25 defects, was repeated in HSE06 in a cell about twice as large, at one k-point. In gaps over 2 eV the levels moved by 0.3% of the gap on average, the relaxation energies by 1.5% of their mean and the barriers by 5% of theirs. In narrower gaps those were 1.3%, 7% and 27%, the last mostly in a few cases. Cross-sections typically moved under twofold, but at worst by over 10⁵ (in Ge). By the later, fuller set of those repeats, about one in nine distances between the minima, and one in seven Huang–Rhys factors, moved by 10% or more. Searching 26 crossings in all coordinates changed their barriers by about 20% of their mean, and lowered 5 by over 0.1 eV. In a small cell, VASP's HSE06 repeated 172 sums of the two relaxation energies to 0.3% of their mean in the wider gaps, and to 0.5% in the narrower. In one more it ended in another electronic state, and was 55% higher. A barrier that rests on an extended curve is rough. Searching 61 defects again, with three times the random moves, found a lower state at 7 of their 183 stable charges (4%).", "definitions": "Q is the mass-weighted distance along the straight line from the higher charge's minimum (x = 0) to the lower's (x = 1). A charge's relaxation energy is its energy at the other's structure above its own minimum. Its phonon energy is from the cell's curvature along Q about that minimum, and its Huang–Rhys factor counts the phonons in its relaxation. A barrier on the curves is the least classical energy at which the two states meet, with the carrier at its band's edge. Tunnelling or a crossing off the line can make a real activation energy far lower, and a repulsive centre's field adds to it. Marcus's is (released − λ)²/4λ, for the mean relaxation energy λ, where the two are within twofold. A capture is inverted if it releases more than the final charge's relaxation energy. Light's energies are vertical ones, between the level and that band's edge. They're given where they lie in the gap and both charges keep the carrier on the defect, and don't show that it glows. A width is at half height, for a Gaussian. It takes one vibration along the line for all those in the cell, and so is narrower than they would give wherever soft and stiff ones both take part. A cross-section is for direct capture by many phonons alone, into one final structure, and is the coefficient over √(3kT/m), with the density-of-states mass. It leaves out capture through excited or hydrogen-like states, other vibrations, Auger capture and light, so a real one can be far larger. The carrier is taken to be in its band, though many oxides trap holes by themselves. A host's atom between the sites, with an empty site beside it, has sometimes just swung aside by about 1 Å, with its bonds whole. A small v is a vacancy.", "notes_with_values_in_HSE06_unless_they_name_another_method": ["Some of these results are doubtful; see the notes after them."], "band_gap_eV": {"HSE06": 5.77, "DD-r²SCAN": 6.95, "HISS": 6.62, "r²SCAN": 4.99}, "level_above_valence_band_eV": {"HSE06": 1.45, "DD-r²SCAN": 2.06, "HISS": 1.95, "r²SCAN": 0.94}, "distance_between_the_minima_u½Å": {"HSE06": 1.7, "DD-r²SCAN": 1.77, "HISS": 1.79, "r²SCAN": 1.66}, "longest_move_of_an_atom_Å": {"HSE06": 0.17, "DD-r²SCAN": 0.17, "HISS": 0.17, "r²SCAN": 0.16}, "part_of_each_relaxation_energy_from_ions_beyond_the_cell_eV": 0.21, "states": [{"charge": 1, "net_spin_μB": 1, "structure_in_HSE06": "One Si lies 0.72 Å from a 3-fold site of N, with 4 Si at 2.20 to 2.52 Å. A 3-fold site of N is empty, 2.18 Å from the Si. Of the host's other atoms, these have drawn together: Si–Si from 3.00 to 2.33 Å.", "relaxation_energy_eV": {"HSE06": 0.82, "DD-r²SCAN": 0.92, "HISS": 0.97, "r²SCAN": 0.73}, "phonon_energy_meV": {"HSE06": 43, "DD-r²SCAN": 43, "HISS": 44, "r²SCAN": 42}, "Huang_Rhys_factor": {"HSE06": 16.0, "DD-r²SCAN": 18.0, "HISS": 19.0, "r²SCAN": 14.0}}, {"charge": 0, "net_spin_μB": 0, "structure_in_HSE06": "One Si lies 0.84 Å from a 3-fold site of N, with 4 Si at 2.14 to 2.33 Å. A 3-fold site of N is empty, 2.09 Å from the Si. Of the host's other atoms, these have drawn together: Si–Si from 3.00 to 2.37 Å.", "relaxation_energy_eV": {"HSE06": 0.97, "DD-r²SCAN": 1.09, "HISS": 1.15, "r²SCAN": 0.9}, "phonon_energy_meV": {"HSE06": 49, "DD-r²SCAN": 52, "HISS": 54, "r²SCAN": 48}, "Huang_Rhys_factor": {"HSE06": 17.0, "DD-r²SCAN": 19.0, "HISS": 19.0, "r²SCAN": 16.0}}], "electron_capture": {"reaction": "Si_N–v_N(+1) + e⁻ → Si_N–v_N(0)", "centre": "attractive", "energy_released_eV": {"HSE06": 4.32, "DD-r²SCAN": 4.9, "HISS": 4.68, "r²SCAN": 4.05}, "barrier_rests_on_an_extended_curve_in": "HISS", "barrier_on_the_curves_eV": {"HSE06": "over 2.5", "DD-r²SCAN": "over 2.5", "HISS": "over 2.5", "r²SCAN": "over 2.5"}, "Marcus's_barrier_eV": {"HSE06": "over 2.5", "DD-r²SCAN": "over 2.5", "HISS": "over 2.5", "r²SCAN": "over 2.5"}, "emitted_light_eV": {"HSE06": 3.35, "DD-r²SCAN": 3.8, "HISS": 3.53, "r²SCAN": 3.14}, "its_width_at_0_K_eV": {"HSE06": 0.59, "DD-r²SCAN": 0.62, "HISS": 0.63, "r²SCAN": 0.57}, "absorbed_light_that_frees_the_carrier_eV": {"HSE06": 5.14, "DD-r²SCAN": 5.81, "HISS": 5.65, "r²SCAN": 4.78}, "doubts_on_the_cross_section": "In HSE06 the capture releases over three times its relaxation energy, where one vibration gives far too little, and other routes usually take over. An attractive centre often captures much faster through its hydrogen-like states.", "direct_multiphonon_cross_section_at_300_K_cm²": {"HSE06": "under 1e-24", "DD-r²SCAN": "under 1e-24", "HISS": "under 1e-24", "r²SCAN": "under 1e-24"}, "in_HSE06": {"coupling_eV_per_u½Å": 0.042, "coupling_taken_at": "Si_N–v_N(0)", "Sommerfeld_factor_at_300_K": 14.0}}, "hole_capture": {"reaction": "Si_N–v_N(0) + h⁺ → Si_N–v_N(+1)", "centre": "neutral", "energy_released_eV": {"HSE06": 1.45, "DD-r²SCAN": 2.06, "HISS": 1.95, "r²SCAN": 0.94}, "barrier_rests_on_an_extended_curve_in": "HISS", "barrier_on_the_curves_eV": {"DD-r²SCAN": "not found, as the level stops moving", "HISS": "0.3 to 0.5, by where the extension begins", "r²SCAN": 0.02}, "Marcus's_barrier_eV": {"HSE06": 0.08, "DD-r²SCAN": 0.28, "HISS": 0.18, "r²SCAN": 0.0}, "emitted_light_eV": {"HSE06": 0.62, "DD-r²SCAN": 1.14, "HISS": 0.97, "r²SCAN": 0.21}, "its_width_at_0_K_eV": {"DD-r²SCAN": 0.53, "HISS": 0.55}, "absorbed_light_that_frees_the_carrier_eV": {"HSE06": 2.42, "DD-r²SCAN": 3.15, "HISS": 3.1, "r²SCAN": 1.85}, "direct_multiphonon_cross_section_at_300_K_cm²": {"HSE06": 9.8e-16, "r²SCAN": 1.3e-14}, "in_HSE06": {"coupling_eV_per_u½Å": 0.052, "coupling_taken_at": "Si_N–v_N(+1)", "Sommerfeld_factor_at_300_K": 1.0, "coefficient_at_300_K_cm³_per_s": 1.1e-08, "cross_section_cm²": {"150 K": 1.1e-15, "450 K": 1.1e-15}, "its_activation_energy_near_300_K_eV": 0.0}}, "agreement_between_methods": {"the_level_lies": {"in the gap's lower half": "HSE06, DD-r²SCAN, HISS and r²SCAN"}, "the_lower_barrier_on_the_curves_is": {"the hole's": "HSE06 and r²SCAN"}, "the_electron's_capture_is": {"inverted": "HSE06, DD-r²SCAN, HISS and r²SCAN"}, "the_hole's_capture_is": {"inverted": "HSE06, DD-r²SCAN, HISS and r²SCAN"}, "range_of_λ_among_the_hybrids_as_percent_of_its_mean": 17}, "atoms_in_HSE06": {"orbital_that_takes_the_carrier": "By Löwdin's projections at x = 0.5 and one k-point, which can make like atoms differ, it has 37% on Si1 (mostly p), 11% on N3 (mostly p), 11% on N4 (mostly p), 10% on Si4 (mostly p) and 6% on Si2 (mostly p), and 1% on the half of the atoms that is furthest from the defect.", "bonds_and_near_distances_that_change_most_Å_from_+1_to_0": ["Si4–Si1 2.522 → 2.330", "Si2–Si1 2.199 → 2.144", "N1–Si4 1.701 → 1.754", "Si3–Si2 2.329 → 2.369", "Si4–N4 1.705 → 1.740", "N3–Si4 1.705 → 1.740"], "shortest_distances_between_a_vacancy's_neighbours_Å": ["Si–Si 2.33 → 2.37 (3.00 in the perfect crystal)", "Si–Si 3.34 → 3.35 (3.00 in the perfect crystal)", "Si–Si 3.49 → 3.49 (3.00 in the perfect crystal)"], "columns": "atom | place at x = 0, in Å from the defect's middle | move to x = 1, in Å | moments at x = 0 and 1, in μB", "nearest_atoms": ["Si1 | 0.40 1.01 0.00 | -0.11 -0.06 0.00 | 0.32 0.00", "Si2 | 1.00 -1.10 0.00 | 0.08 0.07 0.00 | 0.08 0.00", "Si3 | -0.54 -2.85 0.00 | 0.04 0.05 0.00 | 0.00 0.00", "Si4 | -2.02 0.31 0.00 | 0.06 0.06 0.00 | 0.13 0.00", "Si5 | 0.94 2.38 -1.64 | -0.03 -0.03 0.03 | 0.01 0.00", "Si6 | 0.94 2.38 1.64 | -0.03 -0.03 -0.04 | 0.01 0.00", "N1 | -3.13 -0.98 0.00 | 0.03 0.01 0.00 | 0.01 0.00", "N2 | 1.99 -0.98 1.47 | 0.04 -0.04 0.03 | 0.05 0.00", "N3 | -2.02 1.07 -1.53 | -0.16 0.02 -0.04 | 0.11 0.00", "N4 | -2.02 1.07 1.53 | -0.16 0.02 0.04 | 0.11 0.00"]}, "curves_in_HSE06": {"columns": "x | Q in u½Å | the cell's energy in eV above its own minimum, of Si_N–v_N(+1) | of Si_N–v_N(0). Brackets mark a point that the curve leaves out, as one charge's electrons are changing their state there or before it, and a dash one that wasn't obtained.", "points": ["-2.07 | -3.52 | 2.598 | 5.816", "-1.50 | -2.56 | 1.392 | 4.098", "-0.97 | -1.65 | 0.593 | 2.696", "-0.47 | -0.79 | 0.139 | 1.575", "0.00 | 0.00 | 0.000 | 0.768", "0.25 | 0.43 | 0.040 | 0.443", "0.50 | 0.85 | 0.160 | 0.202", "0.75 | 1.28 | 0.356 | 0.052", "1.00 | 1.70 | 0.617 | 0.000", "1.42 | 2.41 | 1.143 | 0.150", "1.83 | 3.11 | (1.789) | 0.611", "2.24 | 3.81 | – | 1.411", "2.66 | 4.52 | – | 2.612"]}, "repeats": {"HSE06_in_84_sites_at_one_k_point": {"level_above_valence_band_eV": 1.47, "distance_u½Å": 1.73, "relaxation_energies_eV": [0.84, 1.0], "barriers_eV": {"electron": "over 2.5"}, "sum_of_that_cell's_own_two_relaxation_energies_at_those_structures_eV": {"HSE06 in our DFT code": 1.326, "HSE06 in VASP 6.6.1, at 600 eV": 1.321}}}, "host_crystal": {"primitive_cell_Å": ["0.0000 0.0000 -2.9061", "3.8027 -6.5865 0.0000", "-7.6055 0.0000 0.0000"], "supercell_matrix": [[0, 2, 1], [0, 1, -1], [-4, -1, 0]], "nearest_image_Å": 13.2, "means_over_directions_in_r²SCAN": {"optical_permittivity": 4.02, "static_permittivity": 7.75, "mean_longitudinal_optical_phonon_meV": 130}, "masses_of_one_band_and_valley_in_HSE06": {"electron": {"density_of_states": 0.71, "harmonic_mean": 0.47}, "hole": {"density_of_states": 1.0, "harmonic_mean": 0.96}}}, "notes_on_the_results": {"notes_with_values_in_HSE06_unless_they_name_another_method": ["This Si_N–v_N(+1) lies 0.39 eV above the lowest that was found at that charge, and so is metastable. The level between the two charges' lowest states is at 1.84 eV from the valence band's edge.", "In DD-r²SCAN the level stops moving along the line before it reaches the valence band. An excited state, which an extended curve may follow, or other motions could still take it there, so this doesn't show that holes are captured slowly.", "In HISS the range of the hole's barrier includes an extension from a point at which two orbitals seem to mix, which tends to be too high."]}, "run_times": ["HSE06 relaxation and search for lower electronic states in our DFT code, 4 runs (167 atoms): 14 to 30 s each on one H200.", "HSE06 in our DFT code: both charges' relaxations, the points of both curves, and the searches for lower electronic states, 2 runs (83 to 167 atoms): 74 to 127 s each on one H200.", "HSE06 relaxation of the perfect supercell, and band edges in the primitive cell, in our DFT code, 2 runs (84 to 168 atoms): 14 to 27 s each on one H200.", "HSE06 electron–phonon couplings with the band edges in our DFT code (167 atoms): 90 s on one H200.", "DD-r²SCAN in our DFT code: both charges' relaxations, the points of both curves, and the searches for lower electronic states (167 atoms): 200 s on one H200.", "DD-r²SCAN relaxation of the perfect supercell, and band edges in the primitive cell, in our DFT code (168 atoms): 17 s on one H200.", "HISS in our DFT code: both charges' relaxations, the points of both curves, and the searches for lower electronic states (167 atoms): 161 s on one H200.", "HISS relaxation of the perfect supercell, and band edges in the primitive cell, in our DFT code (168 atoms): 37 s on one H200.", "r²SCAN in our DFT code: both charges' relaxations, the points of both curves, and the searches for lower electronic states (167 atoms): 280 s on 32 vCPUs (AMD EPYC).", "r²SCAN relaxation of the perfect supercell, and band edges in the primitive cell, in our DFT code (168 atoms): 12 s on 32 vCPUs (AMD EPYC)."]}